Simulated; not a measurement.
{"series": "the step X–Y + H₂ → X–H + H–Y (X and Y are the bond's own atoms), at the bonds of one interface in a stack of Al₂O₃ on Ga-terminated GaAs(001), at interface 1, the upper cation-terminated (001) face of GaAs under Al₂O₃", "what_changes": "the bond", "about": "These values are gathered from the members' own records, and the series may have further members that aren't given here. A pair of members is compared in the methods that have both. The methods disagree on it if two put it in opposite orders, each by more than any stated margin, and it's otherwise too close to tell if one is within that margin. Signs are counted likewise. A percentage is null where the mean size is within the margin. Agreement between methods doesn't show that they're right.", "quantities": [{"quantity": "the barrier from the start, in eV", "methods_and_checks": ["Plane-wave PAW DFT, with waves that fade out about a cutoff of 510 eV and end at 561, the one k-point (¼, ¼, ¼) and 0.01 eV of Gaussian smearing. A learned potential proposed each route, and r²SCAN and HSE06 each relaxed its ends and its elastic band, unless a member's note says otherwise. The other hybrids are single points on HSE06's path, and the other functionals on r²SCAN's. Each member has its own lowest route, so the partner atoms can differ, as well as what the series changes. A route has a start and an end. Each is this route's own local minimum, with the reactants or the products side by side, and their lowest form can lie well under it. Against 10 measured activation energies of H₂'s reaction with dangling bonds and of the H's loss, with zero-point terms, HSE06 was 0.35 eV off on average (16% of their size). That missed our marks, but beat predicting no change between like cases. The others' mean misses were: HISS 0.36 eV (17%), r²SCAN 0.39 eV (18%). At the Si and Ge of a channel, its barriers counted from H₂ in the gas were on average 0.33 eV too low (21%), and its energies to free an H atom 0.48 eV too high (18%). Some of the measured barriers count from H₂ dissolved in the oxide, which could move that first error by 0.1 eV (6%) either way. Those are all in Si, SiGe, SiC or SiO₂, and no other material's, passivant's or step's energy was checked."], "members": [{"member": "one of the stack's own Al–O bonds, at Al200–O114, 1.2 Å into the amorphous Al₂O₃ from interface 1, the upper cation-terminated (001) face of GaAs under Al₂O₃", "HSE06": 0.67, "HISS": 0.62, "r²SCAN": 0.77, "r²SCAN+rVV10": 0.77, "RPBE": 0.93}, {"member": "one of the stack's own Ga–O bonds, at Ga100–O222, 0.6 Å into the amorphous Al₂O₃ from interface 1, the upper cation-terminated (001) face of GaAs under Al₂O₃", "HSE06": 0.94, "HISS": 0.95, "r²SCAN": 0.91, "r²SCAN+rVV10": 0.92, "RPBE": 0.96}], "agreement": {"margin": 0.05, "all methods": {"on_each_member's_sign": {"agree": 2, "disagree": 0}, "on_each_pair's_order": {"agree": 0, "disagree": 0, "too_close_to_tell": 1}}, "HISS against HSE06": {"on_each_member's_sign": {"agree": 2, "disagree": 0}, "on_each_pair's_order": {"agree": 1, "disagree": 0}, "mean_difference": -0.02, "mean_absolute_difference_as_percent_of_the_mean_size": 3.7, "mean_absolute_difference_in_changes_between_members_as_percent_of_their_mean_size": 22.2}, "r²SCAN against HSE06": {"on_each_member's_sign": {"agree": 2, "disagree": 0}, "on_each_pair's_order": {"agree": 1, "disagree": 0}, "mean_difference": 0.035, "mean_absolute_difference_as_percent_of_the_mean_size": 8.1, "mean_absolute_difference_in_changes_between_members_as_percent_of_their_mean_size": 48.1}, "r²SCAN+rVV10 against HSE06": {"on_each_member's_sign": {"agree": 2, "disagree": 0}, "on_each_pair's_order": {"agree": 1, "disagree": 0}, "mean_difference": 0.04, "mean_absolute_difference_as_percent_of_the_mean_size": 7.5, "mean_absolute_difference_in_changes_between_members_as_percent_of_their_mean_size": 44.4}, "RPBE against HSE06": {"on_each_member's_sign": {"agree": 2, "disagree": 0}, "on_each_pair's_order": {"agree": 0, "disagree": 0, "too_close_to_tell": 1}, "mean_difference": 0.14, "mean_absolute_difference_as_percent_of_the_mean_size": 17.4, "mean_absolute_difference_in_changes_between_members_as_percent_of_their_mean_size": 88.9}}}, {"quantity": "the reverse barrier, in eV", "methods_and_checks": ["Plane-wave PAW DFT, with waves that fade out about a cutoff of 510 eV and end at 561, the one k-point (¼, ¼, ¼) and 0.01 eV of Gaussian smearing. A learned potential proposed each route, and r²SCAN and HSE06 each relaxed its ends and its elastic band, unless a member's note says otherwise. The other hybrids are single points on HSE06's path, and the other functionals on r²SCAN's. Each member has its own lowest route, so the partner atoms can differ, as well as what the series changes. A route has a start and an end. Each is this route's own local minimum, with the reactants or the products side by side, and their lowest form can lie well under it. Against 10 measured activation energies of H₂'s reaction with dangling bonds and of the H's loss, with zero-point terms, HSE06 was 0.35 eV off on average (16% of their size). That missed our marks, but beat predicting no change between like cases. The others' mean misses were: HISS 0.36 eV (17%), r²SCAN 0.39 eV (18%). At the Si and Ge of a channel, its barriers counted from H₂ in the gas were on average 0.33 eV too low (21%), and its energies to free an H atom 0.48 eV too high (18%). Some of the measured barriers count from H₂ dissolved in the oxide, which could move that first error by 0.1 eV (6%) either way. Those are all in Si, SiGe, SiC or SiO₂, and no other material's, passivant's or step's energy was checked."], "members": [{"member": "one of the stack's own Al–O bonds, at Al200–O114, 1.2 Å into the amorphous Al₂O₃ from interface 1, the upper cation-terminated (001) face of GaAs under Al₂O₃", "HSE06": 0.23, "HISS": 0.09, "r²SCAN": 0.24, "r²SCAN+rVV10": 0.25, "RPBE": 0.47}, {"member": "one of the stack's own Ga–O bonds, at Ga100–O222, 0.6 Å into the amorphous Al₂O₃ from interface 1, the upper cation-terminated (001) face of GaAs under Al₂O₃", "HSE06": 0.5, "HISS": 0.6, "r²SCAN": 0.42, "r²SCAN+rVV10": 0.41, "RPBE": 0.33}], "agreement": {"margin": 0.05, "all methods": {"on_each_member's_sign": {"agree": 2, "disagree": 0}, "on_each_pair's_order": {"agree": 0, "disagree": 1}}, "HISS against HSE06": {"on_each_member's_sign": {"agree": 2, "disagree": 0}, "on_each_pair's_order": {"agree": 1, "disagree": 0}, "mean_difference": -0.02, "mean_absolute_difference_as_percent_of_the_mean_size": 32.9, "mean_absolute_difference_in_changes_between_members_as_percent_of_their_mean_size": 88.9}, "r²SCAN against HSE06": {"on_each_member's_sign": {"agree": 2, "disagree": 0}, "on_each_pair's_order": {"agree": 1, "disagree": 0}, "mean_difference": -0.035, "mean_absolute_difference_as_percent_of_the_mean_size": 12.3, "mean_absolute_difference_in_changes_between_members_as_percent_of_their_mean_size": 33.3}, "r²SCAN+rVV10 against HSE06": {"on_each_member's_sign": {"agree": 2, "disagree": 0}, "on_each_pair's_order": {"agree": 1, "disagree": 0}, "mean_difference": -0.035, "mean_absolute_difference_as_percent_of_the_mean_size": 15.1, "mean_absolute_difference_in_changes_between_members_as_percent_of_their_mean_size": 40.7}, "RPBE against HSE06": {"on_each_member's_sign": {"agree": 2, "disagree": 0}, "on_each_pair's_order": {"agree": 0, "disagree": 1}, "mean_difference": 0.035, "mean_absolute_difference_as_percent_of_the_mean_size": 56.2, "mean_absolute_difference_in_changes_between_members_as_percent_of_their_mean_size": 151.9}}}, {"quantity": "the reaction energy, in eV", "methods_and_checks": ["Plane-wave PAW DFT, with waves that fade out about a cutoff of 510 eV and end at 561, the one k-point (¼, ¼, ¼) and 0.01 eV of Gaussian smearing. A learned potential proposed each route, and r²SCAN and HSE06 each relaxed its ends and its elastic band, unless a member's note says otherwise. The other hybrids are single points on HSE06's path, and the other functionals on r²SCAN's. Each member has its own lowest route, so the partner atoms can differ, as well as what the series changes. A route has a start and an end. Each is this route's own local minimum, with the reactants or the products side by side, and their lowest form can lie well under it. Against 10 measured activation energies of H₂'s reaction with dangling bonds and of the H's loss, with zero-point terms, HSE06 was 0.35 eV off on average (16% of their size). That missed our marks, but beat predicting no change between like cases. The others' mean misses were: HISS 0.36 eV (17%), r²SCAN 0.39 eV (18%). At the Si and Ge of a channel, its barriers counted from H₂ in the gas were on average 0.33 eV too low (21%), and its energies to free an H atom 0.48 eV too high (18%). Some of the measured barriers count from H₂ dissolved in the oxide, which could move that first error by 0.1 eV (6%) either way. Those are all in Si, SiGe, SiC or SiO₂, and no other material's, passivant's or step's energy was checked."], "members": [{"member": "one of the stack's own Al–O bonds, at Al200–O114, 1.2 Å into the amorphous Al₂O₃ from interface 1, the upper cation-terminated (001) face of GaAs under Al₂O₃", "HSE06": 0.44, "HISS": 0.53, "r²SCAN": 0.53, "r²SCAN+rVV10": 0.53, "RPBE": 0.46}, {"member": "one of the stack's own Ga–O bonds, at Ga100–O222, 0.6 Å into the amorphous Al₂O₃ from interface 1, the upper cation-terminated (001) face of GaAs under Al₂O₃", "HSE06": 0.44, "HISS": 0.35, "r²SCAN": 0.5, "r²SCAN+rVV10": 0.52, "RPBE": 0.64}], "agreement": {"margin": 0.05, "all methods": {"on_each_member's_sign": {"agree": 2, "disagree": 0}, "on_each_pair's_order": {"agree": 0, "disagree": 1}}, "HISS against HSE06": {"on_each_member's_sign": {"agree": 2, "disagree": 0}, "on_each_pair's_order": {"agree": 0, "disagree": 0, "too_close_to_tell": 1}, "mean_difference": 0.0, "mean_absolute_difference_as_percent_of_the_mean_size": 20.5, "mean_absolute_difference_in_changes_between_members_as_percent_of_their_mean_size": null}, "r²SCAN against HSE06": {"on_each_member's_sign": {"agree": 2, "disagree": 0}, "on_each_pair's_order": {"agree": 0, "disagree": 0, "too_close_to_tell": 1}, "mean_difference": 0.075, "mean_absolute_difference_as_percent_of_the_mean_size": 17.0, "mean_absolute_difference_in_changes_between_members_as_percent_of_their_mean_size": null}, "r²SCAN+rVV10 against HSE06": {"on_each_member's_sign": {"agree": 2, "disagree": 0}, "on_each_pair's_order": {"agree": 0, "disagree": 0, "too_close_to_tell": 1}, "mean_difference": 0.085, "mean_absolute_difference_as_percent_of_the_mean_size": 19.3, "mean_absolute_difference_in_changes_between_members_as_percent_of_their_mean_size": null}, "RPBE against HSE06": {"on_each_member's_sign": {"agree": 2, "disagree": 0}, "on_each_pair's_order": {"agree": 0, "disagree": 0, "too_close_to_tell": 1}, "mean_difference": 0.11, "mean_absolute_difference_as_percent_of_the_mean_size": 25.0, "mean_absolute_difference_in_changes_between_members_as_percent_of_their_mean_size": null}}}, {"quantity": "the top's height over the separated reactants, with the site neutral, any molecule in the gas and any carrier at the band edge of GaAs, in eV", "methods_and_checks": ["Plane-wave PAW DFT, with waves that fade out about a cutoff of 510 eV and end at 561, the one k-point (¼, ¼, ¼) and 0.01 eV of Gaussian smearing. A learned potential proposed each route, and r²SCAN and HSE06 each relaxed its ends and its elastic band, unless a member's note says otherwise. The other hybrids are single points on HSE06's path, and the other functionals on r²SCAN's. Each member has its own lowest route, so the partner atoms can differ, as well as what the series changes. A route has a start and an end. Each is this route's own local minimum, with the reactants or the products side by side, and their lowest form can lie well under it. Against 10 measured activation energies of H₂'s reaction with dangling bonds and of the H's loss, with zero-point terms, HSE06 was 0.35 eV off on average (16% of their size). That missed our marks, but beat predicting no change between like cases. The others' mean misses were: HISS 0.36 eV (17%), r²SCAN 0.39 eV (18%). At the Si and Ge of a channel, its barriers counted from H₂ in the gas were on average 0.33 eV too low (21%), and its energies to free an H atom 0.48 eV too high (18%). Some of the measured barriers count from H₂ dissolved in the oxide, which could move that first error by 0.1 eV (6%) either way. Those are all in Si, SiGe, SiC or SiO₂, and no other material's, passivant's or step's energy was checked."], "members": [{"member": "one of the stack's own Al–O bonds, at Al200–O114, 1.2 Å into the amorphous Al₂O₃ from interface 1, the upper cation-terminated (001) face of GaAs under Al₂O₃", "HSE06": 1.34, "HISS": 1.21, "r²SCAN": 1.36, "r²SCAN+rVV10": 1.26, "RPBE": 1.94}, {"member": "one of the stack's own Ga–O bonds, at Ga100–O222, 0.6 Å into the amorphous Al₂O₃ from interface 1, the upper cation-terminated (001) face of GaAs under Al₂O₃", "HSE06": 1.58, "HISS": 1.56, "r²SCAN": 1.52, "r²SCAN+rVV10": 1.42, "RPBE": 1.92}], "agreement": {"margin": 0.05, "all methods": {"on_each_member's_sign": {"agree": 2, "disagree": 0}, "on_each_pair's_order": {"agree": 0, "disagree": 0, "too_close_to_tell": 1}}, "HISS against HSE06": {"on_each_member's_sign": {"agree": 2, "disagree": 0}, "on_each_pair's_order": {"agree": 1, "disagree": 0}, "mean_difference": -0.075, "mean_absolute_difference_as_percent_of_the_mean_size": 5.1, "mean_absolute_difference_in_changes_between_members_as_percent_of_their_mean_size": 45.8}, "r²SCAN against HSE06": {"on_each_member's_sign": {"agree": 2, "disagree": 0}, "on_each_pair's_order": {"agree": 1, "disagree": 0}, "mean_difference": -0.02, "mean_absolute_difference_as_percent_of_the_mean_size": 2.7, "mean_absolute_difference_in_changes_between_members_as_percent_of_their_mean_size": 33.3}, "r²SCAN+rVV10 against HSE06": {"on_each_member's_sign": {"agree": 2, "disagree": 0}, "on_each_pair's_order": {"agree": 1, "disagree": 0}, "mean_difference": -0.12, "mean_absolute_difference_as_percent_of_the_mean_size": 8.2, "mean_absolute_difference_in_changes_between_members_as_percent_of_their_mean_size": 33.3}, "RPBE against HSE06": {"on_each_member's_sign": {"agree": 2, "disagree": 0}, "on_each_pair's_order": {"agree": 0, "disagree": 0, "too_close_to_tell": 1}, "mean_difference": 0.47, "mean_absolute_difference_as_percent_of_the_mean_size": 32.2, "mean_absolute_difference_in_changes_between_members_as_percent_of_their_mean_size": 108.3}}}]}